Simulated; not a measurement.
{"formula": "NH4NaMnP2O7·3H2O", "space_group": "Cc", "property": "electronic permittivity and Born charges", "method": {"name": "HSE06 perturbation theory, with the ions held, on the structure from r²SCAN+U (U = 1.7 eV on Mn), in its magnetic order", "program": "dft", "known_error": "In our tests of HSE06 on 15 magnetic insulators, beside four in which it gave no value or didn't finish, the electronic permittivity was typically 6% from the measured one, and no crystal's mean error was much over 10%, except in two compounds of Eu, whose values were 20 and 51% too high, but no tested crystal was molecular or hydrogen-bonded."}, "notes": ["The indices and the reflectance, at normal incidence, hold well below the gap and above the vibrations, and the polarisability is by Clausius and Mossotti's relation. A single permittivity is a mean over directions, and the single index and the reflectance follow from the mean electronic permittivity. The principal indices are listed lowest first, and the birefringence is their spread.", "Tensors have x along a and y in the plane of a and b, and a Born tensor is that of the atom at its site's listed position, with a row for each direction of the field. An element's sites are numbered in the structure's order.", "The structure's stability wasn't tested in HSE06.", "The remaining notes are on the crystal's structure and ground state.", "In our tests on oxides of divalent Mn or Ni, the gap in r²SCAN with a U was mostly too narrow, by up to 1.8 eV.", "r²SCAN+U can choose the wrong magnetic order, or give one to a crystal that really has none."], "structure": {"cell": {"a": 10.067, "b": 16.268, "c": 5.575, "beta": 103.93}, "sites": [["Na", "4a", 0.0053, 0.0606, 0.0015], ["Mn", "4a", 0.0378, 0.2569, 0.7725], ["P", "4a", 0.3312, 0.3727, 0.9028], ["P", "4a", 0.3508, 0.2123, 0.6939], ["O", "4a", 0.1506, 0.1811, 0.0989], ["O", "4a", 0.1553, 0.0375, 0.7353], ["O", "4a", 0.1764, 0.3605, 0.8579], ["O", "4a", 0.1958, 0.2023, 0.5991], ["O", "4a", 0.3646, 0.4559, 0.8134], ["O", "4a", 0.3819, 0.3096, 0.7132], ["O", "4a", 0.405, 0.038, 0.2492], ["O", "4a", 0.403, 0.177, 0.9538], ["O", "4a", 0.4085, 0.3488, 0.1619], ["O", "4a", 0.4285, 0.1806, 0.5111], ["N", "4a", 0.1418, 0.4356, 0.3189], ["H", "4a", 0.0552, 0.4724, 0.2898], ["H", "4a", 0.1476, 0.4018, 0.4763], ["H", "4a", 0.1355, 0.3971, 0.1696], ["H", "4a", 0.1581, 0.0915, 0.6617], ["H", "4a", 0.1591, 0.1949, 0.2738], ["H", "4a", 0.2441, 0.1757, 0.08], ["H", "4a", 0.2279, 0.4728, 0.3381], ["H", "4a", 0.2429, 0.0119, 0.7349], ["H", "4a", 0.3958, 0.0691, 0.0966], ["H", "4a", 0.4133, 0.0831, 0.3698]], "relaxed_in": "r²SCAN+U (U = 1.7 eV on Mn)", "starting_structure": "a measured one from the Crystallography Open Database"}, "values": {"electronic_permittivity": 2.42, "refractive_index": 1.56, "principal_refractive_indices": [1.554, 1.557, 1.559], "birefringence": 0.004, "reflectance_below_the_gap": 0.047, "electronic_polarisability_Å3_per_formula_unit": 17.0, "electronic_permittivity_tensor": [[2.43, 0, 0], [0, 2.42, 0], [0, 0, 2.43]], "born_charges_e": [{"site": "Na", "mean": 1.14, "tensor": [[1.16, 0.02, -0.03], [0.01, 1.18, 0.03], [-0.05, -0.05, 1.09]]}, {"site": "Mn", "mean": 2.39, "tensor": [[2.67, 0.01, 0.06], [0.11, 2.12, 0.12], [0.18, 0.2, 2.36]]}, {"site": "P1", "mean": 3.27, "tensor": [[3.14, -0.18, 0.39], [-0.11, 3.55, 0.02], [0.15, -0.05, 3.12]]}, {"site": "P2", "mean": 3.35, "tensor": [[3.37, -0.39, -0.12], [0.01, 3.05, 0.1], [-0.1, 0.34, 3.63]]}, {"site": "O1", "mean": -1.12, "tensor": [[-1.05, 0.08, 0.04], [0.03, -0.84, 0.09], [0.17, 0.07, -1.45]]}, {"site": "O2", "mean": -1.02, "tensor": [[-1.0, 0.1, -0.05], [0.15, -1.2, 0.02], [-0.09, -0.02, -0.85]]}, {"site": "O3", "mean": -1.67, "tensor": [[-2.24, -0.31, -0.18], [-0.2, -1.4, -0.12], [-0.1, -0.12, -1.36]]}, {"site": "O4", "mean": -1.69, "tensor": [[-2.22, 0.07, -0.16], [-0.13, -1.23, -0.12], [-0.23, -0.13, -1.62]]}, {"site": "O5", "mean": -1.58, "tensor": [[-1.33, -0.01, 0.01], [-0.13, -2.21, 0.33], [0.04, 0.24, -1.19]]}, {"site": "O6", "mean": -1.69, "tensor": [[-1.17, 0.32, 0.25], [0.24, -2.52, -0.59], [0.26, -0.62, -1.38]]}, {"site": "O7", "mean": -1.15, "tensor": [[-1.17, 0.09, 0.01], [0.02, -1.28, -0.06], [-0.03, -0.08, -1.01]]}, {"site": "O8", "mean": -1.69, "tensor": [[-1.36, 0.01, -0.16], [-0.01, -1.38, 0.3], [-0.19, 0.27, -2.32]]}, {"site": "O9", "mean": -1.58, "tensor": [[-1.34, 0.35, -0.49], [0.27, -1.43, 0.26], [-0.44, 0.38, -1.96]]}, {"site": "O10", "mean": -1.72, "tensor": [[-1.84, 0.22, 0.74], [0.25, -1.4, -0.29], [0.76, -0.29, -1.91]]}, {"site": "N", "mean": -0.74, "tensor": [[-0.8, 0.02, 0.02], [-0.08, -0.76, -0.04], [0.01, -0.05, -0.66]]}, {"site": "H1", "mean": 0.54, "tensor": [[0.76, -0.34, 0.09], [-0.37, 0.61, -0.05], [0.08, -0.05, 0.25]]}, {"site": "H2", "mean": 0.43, "tensor": [[0.3, 0.03, 0.03], [0.04, 0.34, -0.2], [0.01, -0.17, 0.65]]}, {"site": "H3", "mean": 0.52, "tensor": [[0.45, -0.05, -0.21], [-0.04, 0.41, 0.3], [-0.17, 0.25, 0.69]]}, {"site": "H4", "mean": 0.53, "tensor": [[0.38, 0.12, 0.01], [0.07, 0.86, -0.08], [0.05, -0.04, 0.34]]}, {"site": "H5", "mean": 0.63, "tensor": [[0.37, -0.01, 0], [-0.01, 0.3, 0.06], [-0.12, 0.12, 1.23]]}, {"site": "H6", "mean": 0.54, "tensor": [[0.8, -0.02, -0.22], [0.01, 0.37, -0.01], [-0.24, -0.02, 0.46]]}, {"site": "H7", "mean": 0.57, "tensor": [[0.67, 0.35, -0.01], [0.52, 0.75, -0.01], [0.02, 0.02, 0.3]]}, {"site": "H8", "mean": 0.56, "tensor": [[0.73, -0.31, 0.04], [-0.36, 0.57, 0.03], [0.05, 0.02, 0.38]]}, {"site": "H9", "mean": 0.54, "tensor": [[0.37, 0.02, 0], [0.05, 0.67, -0.22], [-0.02, -0.2, 0.59]]}, {"site": "H10", "mean": 0.62, "tensor": [[0.35, -0.12, -0.08], [-0.04, 0.89, 0.38], [-0.03, 0.38, 0.62]]}]}, "ground_state": {"method": "r²SCAN+U", "program": "dft", "energy_above_hull_meV_per_atom": 0, "magnetic_order": "antiferromagnetic"}, "run_times": {"this_property": ["HSE06 single point (50 atoms, 9 k-points, spin-polarised): 56 s on 16 vCPUs (Intel Xeon).", "HSE06 DFPT permittivity and Born charges with their ground state (50 atoms, 9 k-points, further k-points of its own for the field's response, spin-polarised): 12 min on 32 vCPUs (Intel Xeon).", "Together these used 6.5 vCPU-hours."]}}